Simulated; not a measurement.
{"formula": "BaRh2Sn", "space_group": "P6_3/mmc", "property": "plasma frequency and Fermi velocity", "method": {"name": "r²SCAN", "program": "The DFT code and BoltzTraP2 26.3.1", "known_error": "In our tests on 28 metals, its plasma frequencies missed the measured ones by 13% in the median and were mostly too high, most of all in the magnets Fe and FeSn, at 1.7 and 2.6 times the measured."}, "notes": ["BoltzTraP2 interpolated the bands from 9996 irreducible k-points. The sums over the Fermi surface are at 300 K, without spin–orbit coupling. The plasma frequency is Drude's, unscreened. All electrons are taken to have one mean free path λ, which isn't calculated. Correlations that make electrons heavier are left out."], "values": {"plasma_frequency_eV": 4.12, "rms_fermi_velocity_1e5_m_per_s": 4.92, "resistivity_times_mean_free_path_1e-16_ohm_m2": 15.6, "lowest_plasma_frequency_eV": 1.4, "highest_plasma_frequency_eV": 4.94, "resistivity_times_mean_free_path_along_best_axis_1e-16_ohm_m2": 11.1, "resistivity_times_mean_free_path_along_worst_axis_1e-16_ohm_m2": 87.7}, "structure": {"cell": {"a": 4.572, "c": 11.192}, "sites": [["Ba", "2c", "1/3", "2/3", 0.25], ["Rh", "4f", "1/3", "2/3", 0.5327], ["Sn", "2a", 0, 0, 0]], "relaxed_in": "r²SCAN", "starting_structure": "a calculated one from the Alexandria database"}, "ground_state": {"method": "r²SCAN", "program": "dft", "energy_above_hull_meV_per_atom": 23, "magnetic_order": "none"}, "notes_on_the_results": {"notes": ["The plasma frequency is 4.94 eV in the ab plane and 1.40 along c, with a root mean square of 4.12. On their own k-mesh, these sums have 0.68 states per eV and atom at the Fermi level.", "The resistivity times λ is 11.1 × 10⁻¹⁶ Ω m² in the ab plane and 87.7 along c, with a harmonic mean of 15.6."]}, "run_times": {"this_property": ["r²SCAN single point with band energies, 2 runs (8 atoms, 324 k-points): 18 s (bands at 42 k-points) and 25 s (bands at 96 k-points) on 4 vCPUs (AMD EPYC).", "r²SCAN single point with band energies, 19 runs (8 atoms, 324 k-points): from 12 s (bands at 220 k-points) to 1.8 min (bands at 1,300 k-points) on 16 vCPUs, summing to 9.7 min.", "BoltzTraP2, band interpolation and Boltzmann transport, 5 runs (8 atoms, 6 bands): from 5 s (42 irreducible k-points) to 23 s (1,386 irreducible k-points) on 4 vCPUs (AMD EPYC), summing to 50 s.", "BoltzTraP2, band interpolation and Boltzmann transport, 2 runs (8 atoms, 6 bands): 1.9 min (3,900 irreducible k-points) and 10 min (9,996 irreducible k-points) on 32 vCPUs (AMD EPYC).", "Together these used 9.1 vCPU-hours."]}}